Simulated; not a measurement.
{"formula": "Ca3GeO", "space_group": "Pm-3m", "property": "thermal expansion", "method": {"name": "harmonic phonons by finite displacements in r²SCAN", "program": "Our DFT code for the forces and phonopy 4.13 for the interpolation, with our own scripts for the force constants and sums", "known_error": "In our tests of r²SCAN, 11 of 136 crystals with a measured structure had an imaginary mode, and in 7 crystals whose lowest mode was at 20i to 73i cm⁻¹, VASP's lay within 9 cm⁻¹ of it."}, "notes": ["The remaining notes are on the crystal's structure and ground state.", "A measured crystal that otherwise matches it is reported with a distortion to a lower symmetry, which the calculated one lacks."], "caution": "Some of these results are doubtful; see the notes after them.", "structure": {"cell": {"a": 4.705}, "sites": [["Ca", "3c", 0, 0.5, 0.5], ["Ge", "1a", 0, 0, 0], ["O", "1b", 0.5, 0.5, 0.5]], "relaxed_in": "r²SCAN", "starting_structure": "a calculated one from the Materials Project"}, "values": {"mean_linear_expansion_at_300_K_1e-6_per_K": null}, "ground_state": {"method": "r²SCAN", "program": "our DFT code", "energy_above_hull_meV_per_atom": 0, "magnetic_order": "none"}, "notes_on_the_results": {"notes": ["No expansion was calculated, since the quasi-harmonic approximation needs every phonon to be real.", "With so small a gap the electrons are smeared by 0.15 eV, as a metal's are, which can put some of them across it.", "There are imaginary modes at 2 of the 6 wavevectors that were calculated. The lowest calculated mode is 43i cm⁻¹ at R. It has 100% of its kinetic energy on Ca. Ca moves furthest. So the crystal would distort at 0 K, unless zero-point motion prevents it. Heat can make such a structure stable, which harmonic phonons can't show.", "The remaining notes are on the crystal's structure and ground state.", "In r²SCAN, a gap as narrow as this crystal's is often half the real one, or less."]}, "run_times": {"this_property": ["Our DFT code, r²SCAN single point, 2 runs (5 atoms): 10 s (2,048 k-points) and 11 s (864 k-points) on 4 vCPUs.", "Our DFT code, r²SCAN single point, 18 runs: from 10 s (5 atoms, 864 k-points) to 1.8 min (20 atoms, 216 k-points) on 16 vCPUs, summing to 12 min.", "phonopy, phonon spectrum and thermal properties from given force constants (5 atoms): 1 s on 4 vCPUs (AMD EPYC).", "phonopy, phonon density of states from given force constants (5 atoms): 2 s on 4 vCPUs (AMD EPYC).", "Together these used 3.2 vCPU-hours."]}}